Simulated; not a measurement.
{"formula": "Fe6PdPt5", "space_group": "Immm", "property": "plasma frequency and Fermi velocity", "method": {"name": "r²SCAN", "program": "The DFT code and BoltzTraP2 26.3.1", "known_error": "In our tests on 28 metals, its plasma frequencies missed the measured ones by 13% in the median and were mostly too high, most of all in the magnets Fe and FeSn, at 1.7 and 2.6 times the measured."}, "notes": ["BoltzTraP2 interpolated the bands from 3789 irreducible k-points. The sums over the Fermi surface are at 300 K, without spin–orbit coupling. The plasma frequency is Drude's, unscreened. All electrons are taken to have one mean free path λ, which isn't calculated. Correlations that make electrons heavier are left out.", "These are the figures of the magnetic order that is given, and can change much with that order.", "The remaining notes are on the crystal's structure and ground state.", "r²SCAN puts the magnetic metals Cr, Fe and Co too low in energy beside many of their compounds, so one that has been made can seem unstable, most of all where that element is among its competing phases.", "r²SCAN can give a metal moments that are too large, or that the real one lacks, and can choose the wrong order."], "structure": {"cell": {"a": 3.863, "b": 7.441, "c": 11.582}, "sites": [["Fe", "4g", 0, 0.2504, 0], ["Fe", "8l", 0, 0.2497, 0.333], ["Pd", "2b", 0, 0.5, 0.5], ["Pt", "2c", 0.5, 0.5, 0], ["Pt", "4i", 0, 0, 0.1651], ["Pt", "4j", 0.5, 0, 0.3327]], "relaxed_in": "r²SCAN", "starting_structure": "a calculated one from the Alexandria database"}, "values": {"plasma_frequency_eV": 6.08, "rms_fermi_velocity_1e5_m_per_s": 5.59, "resistivity_times_mean_free_path_1e-16_ohm_m2": 9.28, "lowest_plasma_frequency_eV": 5.86, "highest_plasma_frequency_eV": 6.25, "resistivity_times_mean_free_path_along_best_axis_1e-16_ohm_m2": 8.35, "resistivity_times_mean_free_path_along_worst_axis_1e-16_ohm_m2": 11.5, "spin_polarisation_of_current_percent": 45}, "ground_state": {"method": "r²SCAN", "program": "dft", "energy_above_hull_meV_per_atom": 1, "magnetic_order": "ferromagnetic"}, "notes_on_the_results": {"notes": ["The plasma frequency is 6.25 eV along a, 6.11 along c and 5.86 along b, with a root mean square of 6.08.", "The resistivity times λ is 8.35 × 10⁻¹⁶ Ω m² along a, 8.62 along c and 11.5 along b, with a harmonic mean of 9.28.", "The mean plasma frequency is 5.17 eV for the majority spin and 3.19 eV for the minority spin, which add in squares. In these sums the two spins have 0.14 and 0.49 states per eV and atom, with root-mean-square velocities of 10.1 and 3.33 × 10⁵ m/s. With one relaxation time, the current's spin polarisation is 45%, in favour of the majority spin."]}, "run_times": {"this_property": ["r²SCAN single point with band energies, 29 runs (12 atoms, 540 k-points, spin-polarised): from 27 s (bands at 78 k-points) to 58 s (bands at 316 k-points) on 16 vCPUs (AMD EPYC), summing to 21 min.", "BoltzTraP2, band interpolation and Boltzmann transport, 4 runs (12 atoms): from 24 s (17 bands, 78 irreducible k-points) to 45 s (18 bands, 1,319 irreducible k-points) on 4 vCPUs (AMD EPYC), summing to 2.2 min.", "BoltzTraP2, band interpolation and Boltzmann transport (12 atoms, 18 bands, 3,789 irreducible k-points): 79 s on 32 vCPUs (Intel Xeon).", "Together these used 6.5 vCPU-hours."]}}